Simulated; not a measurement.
{"formula": "Sr3Zn2P4", "space_group": "C2/m", "property": "phonon spectrum", "method": {"name": "harmonic phonons by finite displacements in r²SCAN", "program": "The DFT code for the forces and phonopy 4.13 for the interpolation, with our own scripts for the force constants and sums", "known_error": "In our tests on crystals that r²SCAN makes metals without moments, the entropy at 298 K was typically 2% from the measured one and at worst 13% too low (13 crystals), the highest optical frequency at Γ, without any longitudinal shift, typically 4% and at worst 14% (14), and the zone's boundary wasn't tested."}, "notes": ["The force constants are from frozen waves at 6 distinct wavevectors, on a superlattice that is at least 8 Å across.", "The electrons are smeared by 0.15 eV, which weakens any anomaly that comes from the Fermi surface.", "On a superlattice under 10 Å across the displacements may be off by 5% or more, since it has few of the long waves on which they rest.", "The sums over the modes are given whether or not the crystal survives to each temperature, and leave out anharmonicity, thermal expansion and the electrons' part.", "The k-points can move a metal's low modes far: in our tests a denser mesh raised one by half in one metal, and made a large imaginary one real in another.", "An instability that the Fermi surface causes between the calculated wavevectors could be missed, as could a weak one to a uniform strain.", "The Debye temperature is that of a Debye spectrum with the same mean frequency, and can lie far from the usual one, which rests on the sound waves.", "The dispersion's lines are in the reciprocal axes of the conventional cell, and run from Γ up to the wave that doubles the primitive cell. A point with * is interpolated, which is least sure for the lowest branches, and can make a real mode imaginary. On a superlattice under 10 Å across, a low mode with * can be off by half or more, as one was in our test of HfVGe.", "Wavevectors q are in the reciprocal axes of the conventional cell."], "caution": "Some of these results are doubtful; see the notes after them.", "values": {"has_imaginary_modes": false, "highest_frequency_cm-1": 421, "optical_frequencies_at_gamma_cm-1": [85, 95, 101, 104, 105, 112, 112, 116, 130, 134, 143, 152, 160, 160, 199, 206, 223, 232, 236, 241, 250, 272, 287, 421], "frequencies_at_zone_boundary_cm-1": {"q = (1, 0, 1/2)": [56, 65, 71, 77, 94, 98, 100, 103, 113, 115, 117, 123, 134, 139, 145, 176, 178, 196, 204, 228, 231, 238, 247, 264, 273, 295, 416], "q = (1, 0, 0)": [61, 63, 66, 68, 91, 94, 100, 108, 113, 118, 119, 129, 131, 135, 136, 146, 160, 195, 224, 228, 240, 240, 243, 260, 284, 287, 410], "q = (0, 0, 1/2)": [62, 65, 69, 72, 82, 89, 108, 109, 110, 113, 125, 126, 126, 143, 149, 163, 177, 186, 226, 228, 233, 238, 251, 257, 277, 290, 417], "q = (1/2, 1/2, 1/2)": [66, 75, 85, 101, 105, 107, 109, 112, 117, 124, 131, 137, 154, 170, 170, 188, 208, 208, 220, 225, 235, 238, 259, 261, 286, 287, 411], "q = (1/2, 1/2, 0)": [84, 88, 89, 100, 105, 111, 112, 114, 121, 127, 134, 143, 149, 155, 161, 182, 208, 208, 224, 229, 234, 240, 262, 266, 284, 286, 410]}, "dispersion_cm-1": {"(ζ, 0, 0)": {"ζ = 0": [0, 0, 0, 85, 95, 101, 104, 105, 112, 112, 116, 130, 134, 143, 152, 160, 160, 199, 206, 223, 232, 236, 241, 250, 272, 287, 421], "ζ = 1/2*": [34, 37, 57, 80, 89, 95, 98, 104, 112, 118, 124, 130, 134, 136, 147, 149, 160, 197, 222, 223, 233, 239, 240, 254, 278, 288, 415], "ζ = 1": [61, 63, 66, 68, 91, 94, 100, 108, 113, 118, 119, 129, 131, 135, 136, 146, 160, 195, 224, 228, 240, 240, 243, 260, 284, 287, 410]}, "(0, ζ, 0)": {"ζ = 0": [0, 0, 0, 85, 95, 101, 104, 105, 112, 112, 116, 130, 134, 143, 152, 160, 160, 199, 206, 223, 232, 236, 241, 250, 272, 287, 421], "ζ = 1/2*": [84, 88, 93, 101, 102, 105, 114, 117, 120, 127, 134, 144, 147, 156, 161, 182, 208, 208, 222, 231, 235, 240, 258, 269, 284, 286, 410], "ζ = 1": [61, 63, 66, 68, 91, 94, 100, 108, 113, 118, 119, 129, 131, 135, 136, 146, 160, 195, 224, 228, 240, 240, 243, 260, 284, 287, 410]}, "(0, 0, ζ)": {"ζ = 0": [0, 0, 0, 85, 95, 101, 104, 105, 112, 112, 116, 130, 134, 143, 152, 160, 160, 199, 206, 223, 232, 236, 241, 250, 272, 287, 421], "ζ = 1/4*": [36, 40, 66, 80, 87, 93, 99, 105, 110, 118, 122, 123, 132, 146, 151, 163, 170, 193, 218, 225, 234, 239, 240, 253, 273, 289, 419], "ζ = 1/2": [62, 65, 69, 72, 82, 89, 108, 109, 110, 113, 125, 126, 126, 143, 149, 163, 177, 186, 226, 228, 233, 238, 251, 257, 277, 290, 417]}}, "density_of_states": {"bin_width_cm-1": 25, "percent_of_modes": [0, 1, 5, 14, 17, 14, 8, 6, 6, 13, 7, 6, 0, 0, 0, 0, 4]}, "mean_frequency_cm-1": 172, "mean_frequency_by_element_cm-1": {"Sr": 116, "Zn": 135, "P": 232}, "debye_temperature_of_the_mean_frequency_K": 330, "widest_gap_cm-1": 113, "branch_groups": [{"branches": 26, "range_cm-1": [0, 295], "kinetic_energy_percent": {"P": 42, "Sr": 35, "Zn": 23}}, {"branches": 1, "range_cm-1": [408, 421], "kinetic_energy_percent": {"P": 100}}], "zero_point_energy_meV_per_atom": 32.0, "vibrational_free_energy_meV_per_atom": {"50 K": 32, "100 K": 28, "200 K": 9, "298 K": -20, "600 K": -154, "1000 K": -389}, "vibrational_entropy_J_per_K_mol_atoms": {"50 K": 3.2, "100 K": 11.1, "200 K": 24.2, "298 K": 33.2, "600 K": 50.1, "1000 K": 62.7}, "isochoric_heat_capacity_J_per_K_mol_atoms": {"50 K": 7.2, "100 K": 15.6, "200 K": 21.6, "298 K": 23.3, "600 K": 24.5, "1000 K": 24.8}, "isochoric_specific_heat_at_298_K_J_per_g_K": 0.406, "mean_on_site_force_constant_N_per_m": {"Sr": 78, "Zn": 80, "P": 109}, "rms_displacement_along_one_axis_at_298_K_Å": {"Sr": 0.095, "Zn": 0.098, "P": 0.091}, "rms_displacement_along_one_axis_at_0_K_Å": {"Sr": 0.043, "Zn": 0.047, "P": 0.052}, "rms_displacement_by_axis_at_298_K_Å": {"Sr": {"a": 0.097, "b": 0.094, "c": 0.099}, "Zn": {"a": 0.098, "b": 0.098, "c": 0.099}, "P": {"a": 0.087, "b": 0.098, "c": 0.089}}}, "structure": {"cell": {"a": 15.799, "b": 4.2, "c": 6.749, "beta": 112.94}, "sites": [["Sr", "2a", 0, 0, 0], ["Sr", "4i", 0.143, 0, 0.5756], ["Zn", "4i", 0.3287, 0, 0.0339], ["P", "4i", 0.2061, 0, 0.1783], ["P", "4i", 0.4897, 0, 0.3253]], "relaxed_in": "r²SCAN", "starting_structure": "a calculated one, made by putting other elements into a structure from the Materials Project or the Crystallography Open Database and relaxing it with the learned potential PET-OMat"}, "ground_state": {"method": "r²SCAN", "program": "dft", "energy_above_hull_meV_per_atom": 2, "magnetic_order": "none"}, "notes_on_the_results": {"notes": ["The zone's boundary is listed only where a wave doubles the cell. The softest mode there has 42% of its kinetic energy on Sr, 37% on Zn and 20% on P, and moves the atoms mostly along b.", "It's calculated as a metal, without LO–TO splitting, so if the real crystal has a gap, the top of each band of modes may be too low.", "The remaining notes are on the crystal's structure and ground state.", "The ground state's bands, in r²SCAN, touch or overlap only slightly, and that functional can close a real gap."]}, "run_times": {"this_property": ["r²SCAN single point, 81 runs: from 11 s (9 atoms, 384 k-points) to 47 s (18 atoms, 192 k-points) on 16 vCPUs, summing to 38 min.", "phonopy, phonon spectrum and thermal properties from given force constants (9 atoms): 2 s on 4 vCPUs (AMD EPYC).", "phonopy, phonon density of states from given force constants (9 atoms): 2 s on 4 vCPUs (AMD EPYC).", "phonopy, phonon dispersion from given force constants (9 atoms): 2 s on 4 vCPUs (AMD EPYC).", "Together these used 10 vCPU-hours."]}}